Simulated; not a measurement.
{"formula": "Ba2MgPd3Sn4", "space_group": "P-4m2", "property": "relaxed structure and formation energy", "method": {"name": "r²SCAN", "program": "dft", "known_error": "On alloys and other crystals with few anions or none in our tests, it missed measured formation enthalpies by 0.05 eV per atom and volumes by 1.5% on average. Its competing phases and elements may have used any of our builds. Put on one zero, their energies agreed within 0.13 meV per atom in nine of ten, but about one magnetic run in fifty ended in another state."}, "notes": ["A learned potential took the relaxation's first steps, and DFT finished it. No distortion of lower symmetry was looked for, except any that an order of spins or orbitals brings, so the crystal may be unstable against one.", "The values with spin–orbit coupling rest on a further run, with no atom moved. All the others leave it out.", "The hull is built from a list of measured and predicted phases of these elements, in the same method. Most of those were relaxed by a learned potential and then loosely by DFT, which in a few left the potential's cell as it was.", "In our tests the cohesive energies of 22 transition metals missed by 0.4 eV per atom on average, and a compound carries its elements' errors in proportion.", "The states at the Fermi level are averaged over about 0.1 eV.", "A label such as Pd1 counts that element's sites, in the structure's order.", "Our list of phases has no other structure of this formula, so none was compared.", "r²SCAN puts grey tin, the reference for Sn, about 0.1 eV per atom too far below white tin, the metal (against the real difference in Mehl et al., arXiv:2010.07168). So a metal's formation energy can be about 0.1 eV too high for each Sn atom, as our fit to measured intermetallics also finds, with a wide scatter. That changes its energy above the hull only where elemental Sn is a competing phase."], "values": {"formation_energy_eV_per_atom": -0.682, "energy_above_hull_meV_per_atom": 60, "cohesive_energy_eV_per_atom": 3.8, "band_gap_eV": 0.0, "states_at_fermi_level_per_eV_per_atom": 0.5, "unenhanced_sommerfeld_coefficient_mJ_per_K2_per_mol_of_atoms": 1.18, "density_g_per_cm3": 7.15, "volume_Å3_per_atom": 25.37, "magnetic_order": "none", "formation_energy_with_spin_orbit_eV_per_atom": -0.68, "band_gap_with_spin_orbit_eV": 0.0, "states_at_fermi_level_with_spin_orbit_per_eV_per_atom": 0.5, "dimensions_of_bonding": 3, "is_polar": false, "nearest_neighbours_Å": {"Pd–Sn": 2.73, "Mg–Sn": 2.83, "Ba–Sn": 3.6}, "neighbours": {"Ba": "8 Sn (4 at 3.60 and 4 at 3.67 Å), 6 Pd (4 at 3.65 and 2 at 3.70 Å) and 2 Mg at 3.70 Å [1 more Sn at 4.39 Å]", "Mg": "4 Sn at 2.83 Å, 4 Pd at 3.35 Å and 4 Ba at 3.70 Å", "Pd1": "4 Sn at 2.83 Å, 4 Mg at 3.35 Å and 4 Ba at 3.70 Å", "Pd2": "5 Sn (4 at 2.73 and 1 at 2.74 Å) and 4 Ba at 3.65 Å", "Sn1 and Sn2": "4 Pd at 2.73 Å, 4 Sn at 3.35 Å and 4 Ba at 3.67 Å", "Sn3": "3 Pd (1 at 2.74 and 2 at 2.83 Å), 2 Mg at 2.83 Å and 4 Ba at 3.60 Å"}, "lowest_mixture_of_other_formulas": [{"formula": "BaPdSn2", "space_group": "Cmcm", "share_of_atoms": 0.8, "formation_energy_eV_per_atom": -0.748, "structure_is_by_analogy": true}, {"formula": "MgPd", "space_group": "Pm-3m", "share_of_atoms": 0.2, "formation_energy_eV_per_atom": -0.717, "structure_is_from": "the Materials Project"}], "energy_above_that_mixture_meV_per_atom": 60}, "structure": {"cell": {"a": 4.74, "c": 11.294}, "sites": [["Ba", "2g", 0, 0.5, 0.252], ["Mg", "1a", 0, 0, 0], ["Pd", "1b", 0.5, 0.5, 0], ["Pd", "2g", 0, 0.5, 0.6207], ["Sn", "1c", 0.5, 0.5, 0.5], ["Sn", "1d", 0, 0, 0.5], ["Sn", "2g", 0, 0.5, 0.8637]], "relaxed_in": "r²SCAN", "before_relaxation": {"source": "a calculated one from the Alexandria database", "space_group": "P-4m2", "cell": {"a": 4.764, "c": 11.373}, "sites": [["Ba", "2g", 0, 0.5, 0.2511], ["Mg", "1a", 0, 0, 0], ["Pd", "1b", 0.5, 0.5, 0], ["Pd", "2g", 0, 0.5, 0.6219], ["Sn", "1c", 0.5, 0.5, 0.5], ["Sn", "1d", 0, 0, 0.5], ["Sn", "2g", 0, 0.5, 0.8626]]}}, "notes_on_the_results": {"notes": ["The formation energy is relative to bcc Ba, hcp Mg, fcc Pd (ferromagnetic in r²SCAN, unlike the real metal; the moments lower that metal by about 10 meV per Pd atom) and grey Sn.", "No lower state came from starting with parallel or opposed spins."]}, "run_times": {"relaxation_and_ground_state": ["The learned potential PET-MAD, first guess at the structure, which DFT may not use (10 atoms): 12 s on 4 vCPUs (AMD EPYC).", "r²SCAN single point, 8 runs (10 atoms): from 12 s (128 k-points, light settings) to 36 s (128 k-points, spin-polarised, light settings) on 4 vCPUs (AMD EPYC), summing to 3.1 min.", "r²SCAN single point, 3 runs (20 atoms, 64 k-points, spin-polarised, light settings): 13 to 17 s each on 16 vCPUs (AMD EPYC), summing to 44 s.", "r²SCAN relaxation (10 atoms, 144 k-points, 4 steps): 30 s on 4 vCPUs (AMD EPYC).", "r²SCAN single point with band energies (10 atoms, 196 k-points, bands at 101 k-points): 15 s on 16 vCPUs (AMD EPYC).", "r²SCAN single point with density of states (10 atoms, 72 k-points, 576-point k-mesh for the density of states): 31 s on 4 vCPUs (AMD EPYC).", "r²SCAN+SOC single point with density of states (10 atoms, 72 k-points, 576-point k-mesh for the density of states): 32 s on 16 vCPUs (AMD EPYC).", "Together these used 42 vCPU-minutes."]}}